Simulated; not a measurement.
{"defect": "a dangling bond on Si, backed by two Si and one O", "passivant": "O", "place": "0.6 Å into the Si from interface 2, the lower (001) face of Si under HfSiO₄", "stack": "HfSiO₄ on Si(001)", "series": ["one dangling bond's passivants (at H120, a dangling bond on Si, backed by two Si and one O) in a stack of HfSiO₄ on Si(001), by the passivant", "O on the dangling bonds in a stack of HfSiO₄ on Si(001)"], "model": "The clean cell has 234 atoms and is 10.9 × 10.9 Å in the plane. It repeats 17 Å of Si and 16 Å of amorphous HfSiO₄, with no vacuum. The cell is a periodic stack of 17 Å of Si(001), at its own r²SCAN lattice in the plane, and 16 Å of amorphous HfSiO₄, of about 5.5 g/cm³. The channel's two faces have 24 Si–O and 4 Si–H bonds, and 2 Si–Si between their own atoms. The film has just enough oxygen to close every shell. The learned potentials NEP89 and PET-MAD melted the film and cooled it over about 160 ps, with restraints that kept the faces' chosen bonds, the layers and a small dipole, and kept it from crystallising. It was chosen from several such quenches for a clean gap and a weak field in the channel, in r²SCAN. r²SCAN made and undid 24 defects in it, to let it settle, and relaxed its atoms and its period. A real interface has many local structures, and this is only one model.", "method": "Plane-wave PAW DFT in our DFT code, with waves that fade out about a cutoff of 510 eV and end at 561, the one k-point (¼, ¼, ¼) and 0.01 eV of Gaussian smearing. The meta-GGA r²SCAN and the screened hybrid HSE06 each relaxed all the atoms, at a fixed lattice. The learned potential PET-MAD, which knows no charge, relaxed 11 starts of the bare defect and 42 with the passivant, and proposed their forms. Rough neutral single points, and then the relaxed states' orbitals, suggested which charges could be stable with the Fermi level between about -1.6 and 2.6 eV on HSE06's scale below. No charge past ±4 was tried, nor past ±2 in a cell that differs from the clean one only by an O atom or an added H. r²SCAN relaxed the likeliest forms, and any that were built by rule, with the charge +1, 0 or −1 when bare and +1, 0 or −1 with the passivant. In each charge that the passivated one held, it also relaxed any new form among the lowest two that another learned potential found from those forms and 32 or more distortions. For the passivated defect that search had two rounds, whose starts and forms are counted together, repeats included. The second had more and other distortions, and handed up to twice as many forms to r²SCAN. HSE06 relaxed the lowest of them, and further starts. Each charge's lowest state was then solved again with a free spin and a search for lower electronic states. A charge counts only if it stays at the defect, and its periodic images are removed by this study's own solution of Komsa and Pasquarello's model for layered dielectrics. The single points are only of the charges that HSE06 holds. So small a cell can't show a shallow level. A layer's band edges are calculated apart, in the same functional on a k-mesh, and lined up by the potential at its inner atoms. They are the bulk material's, and lack a thin layer's confinement, though a monolayer's are those of the lone sheet. A crystal's have r²SCAN's shift from spin–orbit coupling, which nothing else has, and a glass's lie in the tails of its bands. No energy has vibrations or temperature.", "known_errors": "Against 10 measured activation energies of H₂'s reaction with dangling bonds and of the H's loss, with zero-point terms, HSE06 was 0.35 eV off on average (16% of their size). That missed our marks, but beat predicting no change between like cases. The others' mean misses were: HISS 0.36 eV (17%), r²SCAN 0.39 eV (18%). At the Si and Ge of a channel, its barriers counted from H₂ in the gas were on average 0.33 eV too low (21%), and its energies to free an H atom 0.48 eV too high (18%). Some of the measured barriers count from H₂ dissolved in the oxide, which could move that first error by 0.1 eV (6%) either way. Those are all in Si, SiGe, SiC or SiO₂, and no other material's, passivant's or step's energy was checked. r²SCAN's anharmonic X–H stretches were on average 2.6% from 12 measured ones, some of them on free surfaces. That failed our check, as it did no better between like cases than predicting no change. Against 10 measured levels of dangling bonds at Si and SiC under SiO₂, HSE06 was 0.58 eV off on average (28% of the gap). That failed our check, as it did no better between like cases than predicting no change. On Si its +1/0 levels were on average 0.31 eV too low (28%), and its 0/−1 levels 0.13 eV too high (12%). On SiC those of a C adatom over a second-layer C, which may not be the measured centre, were 2.01 eV too high (62%). Against 46 measured levels of main-group defects in bulk crystals, placed in the middle of such stacks' channels, HSE06 gave a value for 43, and was 0.13 eV off on average (7% of the gap). That missed our marks, but beat predicting no change between like cases. Against 24 measured levels of transition metals placed likewise, HSE06 was 0.18 eV off on average (13% of the gap). That passed our check. Against 9 measured levels in insulators, which are less surely assigned, HSE06 gave a value for 7, and was 0.54 eV off on average (8% of the insulator's calculated gap), mostly too low. That missed our marks, but beat predicting no change between like cases. Against 36 measured valence offsets at insulators, HSE06 was 0.73 eV off on average (36% of their size), mostly too low. That missed our marks, but beat predicting no change between like cases. HSE06's isotropic hyperfine couplings were a median of 22% from 9 measured ones. That missed our marks, but beat predicting no change between like cases. A 4×4 k-mesh moved r²SCAN's formation energies of seven defects by up to 0.03 eV (about 1%) in a stack on Si that is 12 Å wide, and a Si vacancy's by 0.18 eV (about 5%) in one of 11 Å. The search for forms had one round unless the method says two, and it can miss a lower one, above all in a glass. After one round, a harder search put some charge over 0.1 eV lower in r²SCAN in 18 of 70 random defects, by 0.55 eV on average (19% of those formation energies) and up to 1.3. After two, a third round did so in 8 of 50 others, by 0.47 eV on average (23% of those formation energies) and up to 1.0. A state with fewer than two unpaired electrons had our DFT code's light search for lower electronic states, and its standard one lowered none of 180 such states. In 139 defects, VASP's r²SCAN levels on the same structures differed by 0.02 eV on average (0.8% of the first layer's HSE06 gap). In 73 cases drawn at random, a wider search from another seed found a passivated form over 0.1 eV lower in r²SCAN for 21, by up to 3.44 eV (74% of its binding energy). In 69 cases, VASP's r²SCAN binding energy on the same structures differed by 0.03 eV on average (0.5%).", "notes": ["The stack was built round an H atom at this site, so a larger passivant may have less room than one that was there as the insulator grew.", "In each charge the search preferred forms in which the passivant stays as a cap on that atom. One with other bonds can be lower.", "In HSE06 the passivant isn't only a cap, as it also bonds to other atoms: in charge −1, Si228. Such a charge's energies aren't those of one bond.", "Bare: In r²SCAN charge −1 lies 1.27 eV lower, by its relaxation alone, once the defect has moved to a site nearby, which isn't counted here.", "Bare: At a level outside the gap of Si, one of the two charges would in time give its carrier to those bands. It stays at the defect here, since this thin cell's gap is wider or its own atoms hold it.", "With the passivant: In HSE06 these atoms have left their sites in the clean stack, by up to 2.1 Å: in charge −1, O210 and Si228. The energies and levels of such a charge include that rearrangement.", "With the passivant: Other charges were tried only in r²SCAN, which gave none that HSE06 took up. This cell can't show a shallow level.", "With the passivant: The defect may have further levels in its own layer's wider gap, since a charge whose orbital lies in the bands of Si can't be kept on it here."], "conventions": "Edges, levels and orbitals count from each functional's own valence edge of Si, where that layer comes nearest to the bare defect. A built-in field makes that edge vary with depth, which moves any energy that changes the charge. A binding energy is what it takes to remove the passivant, and a reaction energy is negative where passivation gives energy off. An energy at an edge or at mid-gap has the Fermi level there in Si, and each defect in its lowest held charge. Atoms keep their numbers in the clean stack, added ones follow those, and z runs across the layers. Each near atom is at its periodic image nearest the defect, so a bond may cross the cell's edge. An IAO charge is an atom's charge in our DFT code's intrinsic atomic orbitals.", "band_edges_eV": {"HSE06": {"Si": {"valence": 0.0, "conduction": 1.13}, "amorphous HfSiO₄": {"valence": -3.33, "conduction": 2.57}}, "HISS": {"Si": {"valence": 0.0, "conduction": 1.41}, "amorphous HfSiO₄": {"valence": -3.78, "conduction": 2.96}}, "TASK": {"Si": {"valence": 0.0, "conduction": 1.0}, "amorphous HfSiO₄": {"valence": -3.08, "conduction": 2.63}}, "r²SCAN": {"Si": {"valence": 0.0, "conduction": 0.76}, "amorphous HfSiO₄": {"valence": -2.79, "conduction": 1.96}}, "G₀W₀ from HSE06, in the bulk crystal, on HSE06's scale, with no like correction to the defect's levels": {"known_error": "G₀W₀'s edges aren't shown to be better than the hybrids'. It has no vertex terms or vibrations, its gap of Si is 1.41 eV, or 26% over the 1.12 measured at room temperature, and a start from r²SCAN made seven crystals' gaps 6 to 15% narrower.", "Si": {"valence": -0.55, "conduction": 0.86}}}, "binding_energy_eV": {"against a free O atom": {"with both in charge −1": {"HSE06": 8.21, "HISS": 8.51, "r²SCAN": 8.4}, "at the valence edge": {"HSE06": 6.69, "HISS": 6.57, "r²SCAN": 7.41}, "at mid-gap": {"HSE06": 7.63, "HISS": 7.76, "r²SCAN": 7.88}, "at the conduction edge": {"HSE06": 8.19, "HISS": 8.46, "r²SCAN": 8.26}}}, "reaction_energy_at_mid-gap_eV": {"exchanging atoms with O₂ molecules": {"HSE06": -4.91, "HISS": -5.23, "r²SCAN": -5.06}, "from H₂O, giving off H₂": {"HSE06": -2.3, "HISS": -2.47, "r²SCAN": -2.57}}, "effect on the gap of Si": {"bare, it has a deep level in the gap; with the passivant, it has the charge −1 across the gap, as a fixed charge or an ionised acceptor": ["HSE06", "HISS", "r²SCAN"]}, "lowest_held_charges_as_the_Fermi_level_rises_through_that_gap": {"bare": {"HSE06": ["+1", "0"], "HISS": ["+1", "0"], "TASK": ["+1", "0"], "r²SCAN": ["+1", "0"]}, "passivated": {"HSE06": ["−1"], "HISS": ["−1"], "r²SCAN": ["−1"]}}, "charge_transition_levels_eV": {"bare": {"+1/0": {"HSE06": 0.37, "HISS": 0.48, "TASK": 0.12, "r²SCAN": 0.09}, "0/−1": {"HSE06": 1.14, "HISS": 1.45, "TASK": 1.12, "r²SCAN": 0.89}}, "passivated": "No deep level was found."}, "agreement_of_the_functionals": {"spread_of_the_binding_energy_at_mid-gap": "0.25 eV, or 3% of HSE06's binding energy", "all_give_the_reaction_with_the_elements_one_sign": true, "all_give_one_effect_on_the_gap": true}, "bare_at_mid-gap_in_HSE06": [{"charge": "0", "net_spin_moment_mu_B": 1, "atoms": [{"atom": "Si2", "bonds_angstrom": {"O117": 1.652, "Si9": 2.321, "Si10": 2.326}, "bond_angles_degrees": [105.7, 106.3, 115.7], "iao_charge": 0.51, "iao_charge_in_the_clean_stack": 0.67}], "largest_move_of_a_host_atom_angstrom": {"within 5 Å": 0.26, "beyond": 0.12}, "hirshfeld_spins": {"Si2": 0.55}, "hyperfine_couplings_MHz": [{"atom": "Si2", "isotope": "Si-29", "isotropic": -427.2, "principal_values": [-559.9, -362.3, -359.4]}, {"atom": "Si10", "isotope": "Si-29", "isotropic": -40.1, "principal_values": [-53.1, -34.9, -32.3]}, {"atom": "Si9", "isotope": "Si-29", "isotropic": -35.3, "principal_values": [-48.6, -29.6, -27.7]}, {"atom": "O117", "isotope": "O-17", "isotropic": -30.6, "principal_values": [-44.6, -24.0, -23.3]}], "localised_orbitals": [{"eV": -0.06, "spin": "up", "filling": 1.0, "share_on_the_near_atoms": 0.77, "largest_shares": {"Si2": 0.39, "Si9": 0.08, "Si10": 0.07}}], "included_correction_for_periodic_images_eV": 0.0}], "passivated_in_HSE06": [{"charge": "−1", "net_spin_moment_mu_B": 0, "atoms": [{"atom": "O235", "bonds_angstrom": {"Si228": 1.637, "Si2": 1.642}, "bond_angles_degrees": [139.4], "iao_charge": -0.89}, {"atom": "Si2", "bonds_angstrom": {"O117": 1.639, "O235": 1.642, "Si10": 2.333, "Si9": 2.357}, "bond_angles_degrees": [100.8, 104.0, 106.4, 112.3, 114.2, 118.3], "iao_charge": 1.08, "iao_charge_in_the_clean_stack": 0.67}, {"atom": "O123", "bonds_angstrom": {"Si228": 1.625, "Si5": 1.64}, "bond_angles_degrees": [132.7], "iao_charge": -0.9, "iao_charge_in_the_clean_stack": -0.84}, {"atom": "Hf145", "bonds_angstrom": {"O160": 1.916, "O180": 1.982, "O188": 1.997, "O151": 2.104, "O167": 2.217}, "iao_charge": 1.62, "iao_charge_in_the_clean_stack": 1.64}, {"atom": "O128", "bonds_angstrom": {"Si141": 1.576, "Hf193": 2.002}, "bond_angles_degrees": [143.3], "iao_charge": -0.86, "iao_charge_in_the_clean_stack": -0.87}, {"atom": "Hf222", "bonds_angstrom": {"O187": 1.963, "O158": 2.039, "O167": 2.102, "O186": 2.137, "O136": 2.138, "O151": 2.151}, "iao_charge": 1.64, "iao_charge_in_the_clean_stack": 1.66}, {"atom": "O210", "bonds_angstrom": {"Si228": 1.612, "Hf230": 1.96}, "bond_angles_degrees": [126.3], "iao_charge": -0.86, "iao_charge_in_the_clean_stack": -0.85}, {"atom": "O148", "bonds_angstrom": {"Hf225": 1.91, "Hf218": 1.972}, "bond_angles_degrees": [110.9], "iao_charge": -0.7, "iao_charge_in_the_clean_stack": -0.85}], "new_bonds_angstrom": {"Si2–O235": 1.64, "O123–Si228": 1.62, "Hf145–O167": 2.22, "Si228–O235": 1.64}, "broken_bonds_angstrom": {"O123–Hf145": 3.71, "O128–Hf222": 3.13, "Hf145–O210": 3.57, "O148–Si228": 3.29, "O161–Si228": 4.14}, "largest_move_of_a_host_atom_angstrom": {"within 5 Å": 2.08, "beyond": 0.62}, "included_correction_for_periodic_images_eV": 0.02, "near_atoms_angstrom": {"O235": [0.45, -0.31, -0.61], "Si2": [-0.45, 0.31, 0.61], "O117": [-1.58, 1.37, 0.08], "Si228": [0.88, -1.76, -1.24], "Si10": [0.99, 1.61, 1.9], "O210": [-0.32, -2.71, -0.71], "Si9": [-1.8, -1.17, 1.86], "O148": [0.66, 0.98, -3.03], "O123": [2.31, -2.24, -0.64], "O180": [1.02, -2.06, -2.82], "Si3": [-2.6, 2.62, 0.43], "O125": [2.33, 2.76, -1.08], "Si7": [1.97, 3.22, 0.42], "Si21": [2.3, 0.24, 3.26], "Si5": [2.75, -2.91, 0.79], "Si18": [-0.45, -2.53, 3.2], "Hf225": [1.87, 2.47, -3.0], "Hf230": [-1.72, -3.52, -1.82], "Hf218": [-0.96, 1.42, -4.06], "Si20": [-0.38, 2.9, 3.36], "Si17": [-3.13, 0.27, 3.19], "Hf145": [1.11, -3.78, -3.8], "O160": [-0.35, -4.73, -3.0], "O167": [-0.37, -2.96, -5.23], "O188": [2.78, -4.79, -3.34], "O151": [1.46, -4.48, -5.75], "Si141": [2.96, -4.09, -6.26], "Hf222": [-0.17, -3.98, -7.06], "O187": [-0.89, 5.12, -6.65], "O158": [-2.0, -3.34, -7.69], "O186": [0.13, -2.54, -8.6], "O128": [2.86, -4.06, -7.83], "O136": [0.57, -5.32, -8.56], "Hf193": [2.58, -5.21, -9.44]}}], "higher_forms_with_the_passivant": {"charge −1": {"r²SCAN": [{"eV_higher": 0.53, "net_spin_moment_mu_B": 0, "new_bonds_angstrom": {"Si2–O235": 1.62, "Si228–O235": 1.71}}, {"eV_higher": 0.58, "net_spin_moment_mu_B": 0, "new_bonds_angstrom": {"Si2–O235": 1.6, "O123–Si228": 1.67, "Hf145–O167": 2.32, "Si228–O235": 1.76}, "broken_bonds_angstrom": {"O123–Hf145": 3.62, "O128–Hf222": 3.03, "O148–Hf218": 3.54, "O161–Si228": 3.21}}, {"eV_higher": 0.81, "net_spin_moment_mu_B": 0, "new_bonds_angstrom": {"Si2–O235": 1.62, "Hf218–O235": 2.11}}]}}, "charges_tried_and_not_held_with_the_passivant": {"r²SCAN": {"+1": "a hole lay in the stack's own filled states, wholly or in part", "0": "a hole lay in the stack's own filled states, wholly or in part"}}, "run_times": ["r²SCAN relaxation in our DFT code, 11 runs (233 to 234 atoms): 97 to 371 s each on 16 vCPUs (AMD EPYC, Intel Xeon).", "search of the defect's forms with the learned potential PET-MAD, 3 runs (233 to 234 atoms): 249 to 377 s each on 16 vCPUs (AMD EPYC, Intel Xeon).", "r²SCAN single point with a search for lower states in our DFT code, 4 runs (233 to 234 atoms): 191 to 677 s each on 16 vCPUs (AMD EPYC, Intel Xeon).", "r²SCAN rough single points on the proposed forms in our DFT code, 3 runs (233 to 234 atoms): 134 to 223 s each on 16 vCPUs (AMD EPYC 9755, Intel Xeon).", "HSE06 relaxation in our DFT code (234 atoms): 419 s on 16 vCPUs (AMD EPYC).", "HSE06 single point with a search for lower states in our DFT code, 4 runs (233 to 234 atoms): 40 to 49 s each on one H200.", "HSE06 relaxation in our DFT code, 3 runs (233 atoms): 18 to 22 s each on one H200.", "HISS single point with a search for lower states in our DFT code, 3 runs (233 atoms): 57 to 66 s each on one H200.", "HISS single point with a search for lower states in our DFT code, 2 runs (234 atoms): 66 to 94 s each on one H100.", "TASK single point with a search for lower states in our DFT code, 4 runs (233 to 234 atoms): 207 to 873 s each on 16 vCPUs (AMD EPYC, Intel Xeon).", "r²SCAN relaxation in our DFT code, 10 runs (234 atoms): 12 to 22 s each on one H100.", "relaxations with a learned potential, and not DFT, 2 runs (234 atoms): 7 to 17 s each on one shared H100.", "r²SCAN single point with a search for lower states in our DFT code, 2 runs (234 atoms): 15 s each on one H100.", "HSE06 relaxation in our DFT code (234 atoms): 18 s on one H100.", "HSE06 single point with a search for lower states in our DFT code (234 atoms): 47 s on one H100."]}